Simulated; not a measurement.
{"formula": "GeSe2", "space_group": "Ibam", "property": "vacancy", "of": {"defect": "Se vacancy", "charge": 0}, "method": {"name": "r²SCAN+rVV10 supercell, relaxed in a fixed cell", "program": "dft", "known_error": "In 25 pure metals the vacancy's energy was 0.3 eV from the measured one on average and up to 1.1 eV off, and five vacancies other than O's in compounds with a gap were 0.2 to 1.1 eV too low; no alloy or metallic compound was checked, and of magnetic compounds only two oxides, whose O vacancies were 0.3 and 0.9 eV too high."}, "notes": ["It is in a supercell of 72 atoms that repeats every 11.0 Å.", "In the compound the chemical potential of Se is at most its element's, and wherever it is lower, the vacancy costs less by as much.", "Only the neutral defect was calculated, though in a crystal with a gap a charged one may cost less.", "The remaining notes are on the crystal's structure and ground state.", "The gap in r²SCAN+rVV10 is typically 20 to 30% too narrow, by our tests."], "caution": "The crystal's structure or ground state is in some doubt; see the notes after the results.", "structure": {"cell": {"a": 6.254, "b": 9.082, "c": 6.135}, "sites": [["Ge", "4a", 0, 0, 0.25], ["Se", "8j", 0.2165, 0.1319, 0]], "relaxed_in": "r²SCAN+rVV10", "starting_structure": "a calculated one from the Alexandria database"}, "values": {"formation_energy_with_its_atom_put_in_its_element_eV": 1.76, "the_same_with_no_atom_moved_eV": 2.5, "element_as": "trigonal Se (space group P3_121)", "change_of_net_moment_muB": 0.0}, "ground_state": {"method": "r²SCAN+rVV10", "program": "dft", "energy_above_hull_meV_per_atom": 40, "magnetic_order": "none"}, "notes_on_the_results": {"notes": ["Relaxing moves the nearest atoms: 2 Ge by 0.01 Å outwards. The only distance that shortens by 0.4 Å or more, to under 3.6 Å, is Ge–Ge, from 3.07 to 2.49 Å.", "The crystal's gap in r²SCAN+rVV10 is 1.15 eV, and the vacancy leaves no level deep in it, and no free electrons or holes. Its filled levels lie in the valence band or near it, so any electrons that it frees lie that low, which doesn't rule out a deep donor.", "A learned potential (PET-OMat) gave DFT its first guess. It also pushed the atoms around this vacancy to look for other minima, and the lowest that it reached in that way led DFT to a higher form. From the undistorted crystal, DFT reached the same energy. Also relaxed: the same site from a pushed guess, 0.08 eV higher (its largest move is Ge's 1.43 Å and its shortest new contact is Ge–Se at 2.74 Å).", "The remaining notes are on the crystal's structure and ground state.", "The crystal lies 40 meV per atom above another structure of this formula, one from the Materials Project in space group I-42d, whose strongest bonds, judged by their lengths, form a three-dimensional network."]}, "run_times": {"this_property": ["The learned potential PET-OMat, relaxations of a supercell with a vacancy (71 atoms, 1 defect position): 1.9 min on 16 vCPUs (AMD EPYC).", "r²SCAN+rVV10 relaxation in a fixed cell, 4 runs (3 k-points): from 49 s (72 atoms, 6 steps) to 76 s (71 atoms, 10 steps) on 16 vCPUs (AMD EPYC), summing to 4.0 min.", "r²SCAN+rVV10 single point, 9 runs (71 atoms): from 20 s (3 k-points) to 1.9 min (16 k-points) on 16 vCPUs (AMD EPYC), summing to 8.4 min.", "r²SCAN+rVV10 single point, 2 runs (6 atoms): 5 s (36 k-points) and 10 s (192 k-points) on 4 vCPUs (AMD EPYC).", "Together these used 3.8 vCPU-hours.", "Its runs, timed or not, include those on the perfect crystal, but not any shared ones behind its element's energy."]}}